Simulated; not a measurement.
{"molecule": "GeH2Br2", "what": "The cross section and rate for the ionisation of dibromogermane by electrons, with its polarisability, in the gas", "formula": "H2Br2Ge", "about": "Each species is calculated as one molecule in vacuum, in its lowest form found. Molecules are chosen to fill series, and some have never been made.", "series": ["The ions of MH2Br2, in the gas", "The ions of GeBr2X2, in the gas", "The ions of GeH2X2, in the gas", "The ions of GeHₙBr2, in the gas", "The ions of GeH₄₋ₙBrₙ, in the gas", "The ions of GeH2Brₙ, in the gas"], "method": {"structure": "The lowest form found of the neutral, a singlet, from starts that the learned potential OrbMol-v2 proposed. It was relaxed in ωB97X-D3(BJ), in PySCF.", "cross_section": "The binary-encounter-Bethe (BEB) model of Kim and Rudd (Phys. Rev. A 50, 3954), a formula with no fitted constant, on the binding and kinetic energies of Hartree–Fock orbitals from PySCF 2.15.1. Those are in def2-TZVP. The level with the largest share (94%) of the orbital that ωB97X-D3(BJ)'s ion lacks is moved to ωB97M-V's vertical ionisation energy, as is any that lies above that, and the others keep Hartree–Fock's energies, which are often too deep. The rates depend strongly on those levels, so they're rougher than the peak. It's the total over all the ions that a collision gives, but leaves out excitation followed by autoionisation. Orbitals of like energies are listed together. Atoms beyond Ne have that basis uncontracted, and SBKJC core potentials, after Huo and Kim (Chem. Phys. Lett. 319, 576). Ionisation from those cores is left out.", "on_G₀W₀'s_levels": "The same sum, on ωB97X-D3(BJ)'s orbitals in that basis, with their binding energies from PySCF's G₀W₀ (density-fitted, by analytic continuation), and with no level moved. Each estimates a band of the photoelectron spectrum, without spin–orbit coupling, though beyond about 20 eV a real band often breaks up into satellites. Levels that DFT puts deeper than 40 eV only keep DFT's energies, and are marked so. A level's make-up is Löwdin's, in the free atoms' orbitals.", "dipole_and_polarisability": "ωB97M-V without its VV10 term, in PySCF, with all electrons in x2c-TZVPPall and diffuse functions. The polarisability is the electronic part alone, from the dipole in small static fields."}, "checks_against_measurements": ["On 13 measured peak cross sections of main-group molecules (etchants, CO2 and halides of Si, Ga, Ge and Sn), BEB on Hartree–Fock's levels is off by a mean of 1.54 Å² (20.6%), and it misses the limits that were set beforehand (20% in values, 50% in their differences, and 85% of those with the right sign). Its mean signed error is -9.8%, and its largest is 3.71 Å². Its differences between related molecules are 38% off, and 10 of the 11 that are clearly not zero have the right sign. On those 13, BEB on G₀W₀'s levels is off by 22.7%, and misses the limits too. On 7 more (alcohols, oxides of nitrogen and C2H2), which are too few to judge, the two are off by 12.5% and 20.6%, or 16.1% and 19.5% with a rough value for SiMe4.", "The rates, and the cross sections away from the peak, aren't checked.", "On 240 measured photoelectron bands up to 20 eV, of 50 small closed-shell molecules with no metal (matched in order), G₀W₀ is off by a mean of 0.24 eV (1.6%) and at most 1.0 eV, which passes the limit of 3% that was set beforehand. On 58 measured first bands of closed shells, many with heavy atoms, G₀W₀ is off by a mean of 0.15 eV (1.3%) and at most 0.5 eV, which passes the limit of 3% that was set beforehand. Radicals' aren't checked.", "On 16 measured polarisabilities (of hydrides, halides, three metallocenes and OsO4), ωB97M-V is off by a mean of 0.31 Å³ (3.6%), which passes the limit of 6% that was set beforehand, as do its trends. It had no case like this one, so this counts as unchecked."], "doubts": ["Some of these results are doubtful; see the notes after them."], "vertical_ionisation_energy_eV": {"ωB97M-V": 10.62, "PBE0-D3(BJ)": 10.36, "r²SCAN-D4": 10.13, "B2GP-PLYP-D3(BJ)": 10.54, "CCSD(T)": 10.68}, "Hartree–Fock_orbitals_[binding_eV,kinetic_eV,electrons]": [[11.3, 18.9, 2, "moved to the ionisation energy"], [11.4, 18.2, 2], [11.7, 17.8, 4], [13.4, 17.2, 2], [13.8, 15.5, 2], [14.7, 13.3, 2], [20.2, 11.3, 2], [28.0, 13.4, 2], [28.7, 11.8, 2]], "BEB_cross_section_Å²": {"12 eV": 0.35, "15 eV": 2.15, "20 eV": 5.29, "30 eV": 9.07, "50 eV": 11.6, "70 eV": 11.7, "100 eV": 10.9, "200 eV": 8.09, "500 eV": 4.49, "1000 eV": 2.66}, "its_peak": {"eV": 62, "Å²": 11.8}, "BEB_rate_coefficient_for_Maxwellian_electrons_m³_per_s": {"kT = 2 eV": {"value": 2.9e-16, "with_the_methods'_highest_and_lowest_ionisation_energies": [2.9e-16, 3.3e-16]}, "kT = 3 eV": {"value": 2.7e-15, "with_the_methods'_highest_and_lowest_ionisation_energies": [2.7e-15, 2.9e-15]}, "kT = 5 eV": {"value": 1.8e-14, "with_the_methods'_highest_and_lowest_ionisation_energies": [1.8e-14, 1.9e-14]}, "kT = 10 eV": {"value": 9.1e-14, "with_the_methods'_highest_and_lowest_ionisation_energies": [9.1e-14, 9.4e-14]}}, "on_G₀W₀'s_levels": {"G₀W₀_levels_[binding_eV,kinetic_eV,electrons,make-up]": [[10.9, 18.7, 4, "90% Br 4p"], [11.2, 18.0, 4, "96% Br 4p"], [12.9, 17.2, 2, "76% Br 4p"], [13.2, 15.5, 2, "54% Br 4p, 26% Ge 4p"], [13.9, 13.4, 2, "42% H 1s, 41% Ge 4p"], [18.7, 11.5, 2, "43% Ge 4s, 26% H 1s"], [24.3, 13.6, 2, "89% Br 4s"], [24.9, 11.8, 2, "80% Br 4s"]], "BEB_cross_section_Å²": {"12 eV": 0.537, "15 eV": 2.63, "20 eV": 5.99, "30 eV": 10.1, "50 eV": 12.6, "70 eV": 12.6, "100 eV": 11.7, "200 eV": 8.62, "500 eV": 4.77, "1000 eV": 2.82}, "its_peak": {"eV": 60, "Å²": 12.7}, "BEB_rate_coefficient_for_Maxwellian_electrons_m³_per_s": {"kT = 2 eV": 3.6e-16, "kT = 3 eV": 3.2e-15, "kT = 5 eV": 2.1e-14, "kT = 10 eV": 1e-13}, "agreement": "Its first level, at 10.80 eV, is within 1% of ωB97M-V's vertical ionisation energy without its spin–orbit shift. Its peak is 8% above that on Hartree–Fock's levels, and its rate at kT = 3 eV is 18% above theirs."}, "in_ωB97M-V": {"dipole_moment_D": 1.75, "mean_polarisability_Å³": 11.1}, "atoms_in_ωB97X-D3(BJ)_Å": "Ge 0.000 0.000 0.000; H 0.361 -1.476 0.118; H 0.031 0.554 -1.420; Br 1.465 1.201 1.275; Br -2.099 0.299 0.848", "notes_on_the_results": {"doubts": ["In r²SCAN-D4, GeH2Br2⁺ at the neutral's structure slid away from the electronic state that it started in."]}, "run_times": ["ωB97X-D3(BJ) relaxations of a neutral species, with its vibrations, and its single points in four functionals and with spin–orbit coupling, and its ions at that structure, its Hartree–Fock orbitals and its dipole in small fields, in PySCF (5 atoms): 426 s on 4 vCPUs (AMD EPYC).", "ωB97X-D3(BJ) single points of a neutral and its cation, with the neutral's Hartree–Fock orbitals and G0W0 levels, in PySCF (5 atoms): 98 s on 4 vCPUs (Intel Xeon)."]}